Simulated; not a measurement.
{"formula": "Mg7Si4O14(OH)2", "space_group": "C2", "property": "the elastic constants, and the bulk, shear and Young's moduli", "method": {"name": "small strains, starting from the crystal as relaxed in r²SCAN+rVV10", "program": "our DFT code", "run_in": "r²SCAN+rVV10", "as_run": ["Our DFT code strained the relaxed crystal, in r²SCAN+rVV10."], "by_quantity": ["elastic constant C₁₁, elastic constant C₁₂, elastic constant C₁₃, elastic constant C₃₃, elastic constant C₄₄, elastic constant C₆₆: r²SCAN+rVV10; in the model cell's axes, which needn't be the real crystal's"], "in_general": "The cell is strained slightly along each independent direction, its atoms are relaxed, and the elastic constants are read from the stresses, in the ground state's own method and magnetic order. The moduli are Hill's means for a dense polycrystal at 0 K. They say how a perfect crystal gives at first, and nothing of when it yields or breaks. Our DFT code, VASP or ABINIT gives the forces and stresses, and our own scripts fit the constants to them. Outside our DFT code they also relax the atoms, and they correct VASP's stress for its cutoff.", "caveats": ["Real hydrous wadsleyite has its Mg vacancies mostly on one site, at random, with H on the O beside them. This is an ordered model of it."]}, "notes": ["Our DFT code strained the relaxed crystal, in r²SCAN+rVV10."], "values": {"bulk_modulus_in_GPa": 151, "shear_modulus_in_GPa": 99, "Young's_modulus_in_GPa": 243}, "structure": {"cell": {"a": 10.162, "b": 11.569, "c": 5.656, "beta": 126.41}, "sites": [["Mg", "2a", 0, 0, 0], ["Mg", "2a", 0, 0.2681, 0], ["Mg", "2b", 0, -0.0079, 0.5], ["Mg", "4c", 0.2214, 0.6338, 0.9802], ["Mg", "4c", 0.2286, 0.3779, -0.0494], ["H", "4c", 0.0675, 0.1693, 0.4125], ["Si", "4c", 0.1368, 0.5047, 0.3818], ["Si", "4c", 0.1337, 0.7607, 0.3883], ["O", "4c", 0.0105, 0.3993, 0.2518], ["O", "4c", 0.0036, 0.8688, 0.2523], ["O", "4c", 0.0179, 0.1287, 0.7674], ["O", "4c", 0.0337, 0.6323, 0.2862], ["O", "4c", 0.2489, 0.5065, 0.2591], ["O", "4c", 0.2512, 0.5087, 0.7436], ["O", "4c", 0.2418, 0.7538, 0.2647], ["O", "4c", 0.2472, 0.7593, 0.7493]], "relaxed_in": "r²SCAN+rVV10", "starting_structure": "a guess, made by putting two H in place of one Mg in eight in wadsleyite from the Crystallography Open Database"}, "notes_on_the_results": {"notes": ["Elastic constants in GPa (atoms relaxed under strains of about 1%, x along a and y in the plane of a and b): C₁₁ = 274, C₁₂ = 70.4, C₁₃ = 92.8, C₂₂ = 308, C₂₃ = 77.7, C₃₃ = 297, C₄₄ = 95.5, C₅₅ = 99.3, C₆₆ = 89.8, C₁₅ = −20.8, C₂₅ = 12.4, C₃₅ = −13.4, C₄₆ = 2.1.", "A polycrystal, by Hill's mean: bulk modulus 151 GPa, shear modulus 98.5 GPa, Young's modulus 243 GPa, Poisson's ratio 0.23."]}, "run_times": {"this_calculation": ["Our DFT code, r²SCAN+rVV10 relaxation in a fixed cell for the elastic constants, 9 runs (29 atoms, 72 k-points): from 16 s (4 steps) to 99 s (5 steps) on 16 vCPUs, summing to 6.4 min."]}}